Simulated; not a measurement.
{"step": "Ni(CH2CHCH2)2* → Ni(CH2CHCH2)(CH2CCH2)* + H*", "covered_by": "H*, 9 in the cell, or 7.8 a nm²", "face": "NiSi₂(111)", "about": "Part of a network of reactions for the thermal atomic layer deposition of NiSi2 on itself. The slab was cut from the crystal at rev-vdW-DF2's lattice (a = 5.437 Å), and is 10.9 Å thick, with its lowest 50% of atoms held and Si outermost. In rev-vdW-DF2 it had the lowest surface energy of 18 endings of 9 low-index faces that aren't polar, each in its smallest cell, at chemical potentials midway between those of the film's equilibria with its two neighbouring solids. In rev-vdW-DF2's tests of this slab with Cl, CO and an adatom, a finer k-mesh than the energies' moved an energy of adsorption by up to 0.02 eV (2.5%), a wider cell (where the site was the same) by 0.009 eV (1.1%), and more held layers by 0.01 eV (1.2%), where the percentages are of those energies' mean size.", "method": "Plane-wave PAW DFT in our DFT code. rev-vdW-DF2 made the structures and vibrations, from starts that learned potentials proposed, and r²SCAN+rVV10, optB88-vdW and RPBE are single points on those structures. optB88-vdW is close kin to rev-vdW-DF2, so their agreement shows little. RPBE has no dispersion, so it binds large fragments too weakly, to the slab and to each other. A star marks what is adsorbed. Energies are electronic, with no zero-point energy unless they say so. PET-MAD ran with D3 dispersion. The slab is Ni36Si72, with its lowest 54 atoms held, in a cell of 1.15 nm² by 27.5 Å, with a dipole correction. Its k-mesh is 2×2 shifted for structures and 3×3 shifted for energies, which are extrapolated from a Gaussian smearing of 0.2 eV. Each energy had a search for lower electronic states. rev-vdW-DF2's also tested for a magnet, and the other methods have spin only where it found one. In a bond or a structure the slab's atoms are marked (s) and the layer's (l), and z is from the slab's highest atom under the layer alone. Atoms count as bonded within 1.22 times the sum of their covalent radii plus 0.1 Å, and hollows of different stacking aren't told apart. Wavenumbers are with the slab held still, so by the reduced mass the stretch of a bond to one of its atoms is too low, by up to about half where that atom is much the lighter. The layer is held still too, so the stretch of a heavy atom's bond to one of its light atoms can be several times too low. The layer's copies are spectators, and whatever the equation names is added to them. Every structure has that same count, which stay whole on the slab but are arranged anew, and its energy is taken against the layer alone, as its own search arranged it, which needn't be the lowest way. What is added can squeeze the spectators into the rest of a small cell, which can cost more than on a wide face at this coverage. Only a metal atom that is added, bare or in a complex, may bond to spectators, and not if one of its ligands is their like. Any other bond to one counts as another species, and so as another step. Whether such a layer would form, or last at a process's temperature, isn't tested here. Each reactant and product is at its lowest found, in a cell of its own with the whole layer. But Ni(CH2CHCH2)2* was sought by landing the free molecule, so a lower form may lie behind a barrier. A path may pass through such a form, and the values still count from the given one.", "the_layer_alone_in_rev-vdW-DF2": {"copies_by_their_bonds": {"H to 1 Si": 9}}, "search": "The learned potential PET-MAD began 18 scans and 40 guesses with the bonds half made, tried tops in 64 further arrangements of the spectators, and refined the lowest. DFT tried 3 of its lowest paths, and a lower one may exist. Moves between sites, of the spectators too, are taken to be faster than the step.", "known_errors": ["Against 15 barriers of small molecules on Ru, Rh, Ir and NiAl, derived from measurements (three are those of functionals that match molecular beams, one of them RPBE), the mean absolute error was 0.41 eV (46% of the mean size) in rev-vdW-DF2, 0.50 (55%) in r²SCAN+rVV10, 0.35 (39%) in optB88-vdW and 0.16 (18%) in RPBE. On average rev-vdW-DF2 put the 7 from the gas 0.56 eV (77%) too low, the 5 splittings on the surface 0.29 eV (31%) too low and the 3 recombinations 0.28 eV (22%) too high. In rev-vdW-DF2, 29 differences between them of over 0.2 eV (0.87 on average) were 58% off, and 86% had the right sign. So rev-vdW-DF2 missed our pass mark (0.2 eV and 25%, with differences under 50% off and 85% right in sign). RPBE met it. Trends between faces are barely tested. No measured case had a halogen, a precursor or a large ligand, or was on Mo or a silicide.", "In all 26 whole reactions that were checked against tabulated enthalpies (of metal halides, carbonyls and RuO₄), all four methods put the way from the gaseous precursor to the film too far uphill, by a mean 1.6 to 1.9 eV a molecule (47% to 57% of the mean size). Their spread doesn't show this error, and how it's shared among the steps is unknown.", "That check is of clean faces. Among spectators only two values were checked, water's binding among O on Ru and CO's barrier to burning among O on Rh (with 0.44 of a layer, against the measured 0.5), and the mean absolute error was 0.18 eV (20% of the mean size) in rev-vdW-DF2, 0.33 (37%) in r²SCAN+rVV10, 0.18 (21%) in optB88-vdW and 0.27 (30%) in RPBE. These are too few for a pass.", "A lower arrangement may exist. A fragment that is no step's reactant has seldom had such a start.", "Of 161 random states and tops on covered faces, a search twice as long from another seed found one lower by over 0.1 eV for 29 (18%), by 1.12 eV at most, and only a higher one for 25. It found one for 1 of the 2 that had none.", "In 14 random cases with no spin in the narrower cells, VASP's r²SCAN+rVV10 gave the saddles' heights over their two ends within 0.008 eV of this program's on average (1.0% of their mean size), and 0.04 eV at worst."], "outcome": "The top is a saddle that was converged on DFT's forces, with a negative curvature along its mode. DFT relaxations from its two sides gave the structures before and after it. Those could stop at 0.05 eV/Å, so either may be a shelf and no true minimum.", "top_above_the_reactants_eV": {"covered": {"rev-vdW-DF2": 1.45, "r²SCAN+rVV10": 1.52, "optB88-vdW": 1.49, "RPBE": 1.41, "range": "0.11 eV, 7% of their mean size (0.07 eV without RPBE)"}, "clean": {"rev-vdW-DF2": 1.43, "r²SCAN+rVV10": 1.5, "optB88-vdW": 1.45, "RPBE": 1.41}}, "top_above_the_free_molecule_eV": {"covered": {"rev-vdW-DF2": -0.15, "r²SCAN+rVV10": -0.03, "optB88-vdW": -0.04, "RPBE": 1.45, "range": "1.60 eV, 383% of their mean size (0.12 eV without RPBE)", "signs": "differ, but only by RPBE's"}, "clean": {"rev-vdW-DF2": -1.47, "r²SCAN+rVV10": -1.68, "optB88-vdW": -1.53, "RPBE": -0.11}}, "rise_of_the_top_from_the_clean_face_eV": {"rev-vdW-DF2": 1.33, "r²SCAN+rVV10": 1.64, "optB88-vdW": 1.49, "RPBE": 1.56, "range": "0.31 eV, 21% of their mean size (0.31 eV without RPBE)", "signs": "agree"}, "entrance": "PET-MAD pressed the molecule through the layer onto the slab and lifted it off in several ways, and DFT relaxed only the highest point of the lowest one or two, with the height of its centre held and springs that keep its bonds from stretching far, which can raise it. A point whose layer then moved by over 0.8 Å is passed over, so the easiest way in may be lower. It lay 3.6 Å from the slab, and at -0.31 eV against the free molecule in rev-vdW-DF2. So no clear barrier over the gas was seen, but the potential may hide one further in.", "rates": {"about": "By transition-state theory, at kT/h over the highest in free energy of the top and the two sides, with no tunnelling, diffusion or count of equivalent paths. Where two fragments meet, a constant is per site, and is to be multiplied by both coverages. The adsorbate's atoms vibrate harmonically on a rigid slab, with imaginary modes and those under 50 cm⁻¹ raised to that, which understates the entropy of what is loosely bound. They leave out the layer's own vibrations and the entropy of its arrangements. The products apart have no energy here, so no rise to them is counted.", "°C": [200, 300, 400], "forward": {"rev-vdW-DF2_zero_point_change_to_the_top_eV": -0.17, "rev-vdW-DF2_prefactor_over_the_top_at_300_°C_per_s": "2.5e+13", "log10_rate_constant_per_s": {"rev-vdW-DF2": [-0.3, 2.1, 3.9], "r²SCAN+rVV10": [-1.1, 1.5, 3.3], "optB88-vdW": [-0.8, 1.8, 3.6], "RPBE": [0.1, 2.5, 4.2], "range": [1.2, 1.0, 0.9], "range_without_RPBE": [0.8, 0.6, 0.6]}}, "from_the_gas": {"about": "Of an ideal gas that is trapped at every collision, and then either leaves or takes this step, on 15 sites a nm². It assumes a free way to where the path begins, which may be a ready hole in the layer, so the real chance may be orders of magnitude lower.", "collisions_per_site_and_s_at_10_Pa": [6800.0, 6200.0, 5700.0], "log10_chance_per_collision_if_the_way_in_is_free": {"rev-vdW-DF2": [-2.7, -3.0, -3.2], "r²SCAN+rVV10": [-3.9, -4.0, -4.0], "optB88-vdW": [-3.8, -3.9, -3.9], "RPBE": [-19.7, -17.0, -15.1], "range": [17.0, 14.0, 11.9], "range_without_RPBE": [1.2, 1.0, 0.8]}}}, "in_rev-vdW-DF2": {"apart": {"Ni(CH2CHCH2)2*": "Ni to 1 Ni and 2 Si; C to 1 Si (×2)", "H*": "H to 1 Ni and 1 Si"}, "along_the_path": {"before": {"eV_against_the_top_on_the_structures_mesh": -1.34, "parting_C13–H14_Å": 1.09, "bonded": "Ni to 1 Ni and 2 Si; C to 1 Si (×2)"}, "top": {"eV_against_the_top_on_the_structures_mesh": 0.0, "parting_C13–H14_Å": 1.74, "bonded": "Ni to 1 Ni and 2 Si; C to 1 Si (×2)"}, "after": {"eV_against_the_top_on_the_structures_mesh": -0.55, "parting_C13–H14_Å": 2.93, "bonded": "Ni to 1 Ni and 2 Si; C to 1 Si (×3); H to 1 Si"}}, "at_the_top": {"bonds_to_the_slab_Å": {"Ni1–Si(s)": [2.29, 2.31], "Ni1–Ni(s)": [2.57], "C7–Si(s)": [1.92], "C10–Si(s)": [1.94]}, "own_bonds_Å": {"Ni1–C2": 2.12, "Ni1–C5": 2.23, "C2–C5": 1.38, "C5–C7": 1.5, "Ni1–C13": 1.99, "C10–C13": 1.49, "Ni1–H14": 1.48, "C13–C15": 1.35}, "bader_charge_e": -1.38, "bader_charges_e": {"Ni1": 0.09, "C2": -0.11, "C5": -0.09, "C7": -0.61, "C10": -0.59, "C13": -0.17, "C15": -0.07}, "work_function_eV": {"the_layer_alone": 4.84, "with_it": 4.24}, "wavenumbers_cm-1": "763i 64 86 101 125 141 165 175 184 260 277 292 349 367 377 437 521 565 570 646 690 719 724 833 889 902 926 930 1008 1044 1098 1112 1139 1169 1240 1355 1364 1386 1397 1518 1537 1960 2892 2915 2942 2968 2995 3030 3032 3090 3118", "to_the_nearest_spectators_Å": ["C10–H(l) 2.47", "H8–H(l) 2.64", "H6–H(l) 2.73"], "structure_Å": "Ni1 0.00 0.00 1.65; C2 -0.88 -0.80 3.41; H3 -0.58 -0.05 4.14; H4 -0.50 -1.81 3.58; C5 -1.95 -0.60 2.56; H6 -2.48 0.36 2.57; C7 -2.64 -1.74 1.87; H8 -2.14 -2.69 2.11; H9 -3.69 -1.82 2.21; C10 2.65 1.59 2.05; H11 3.03 2.52 2.51; H12 3.29 0.76 2.37; C13 1.22 1.37 2.43; H14 1.28 -0.37 2.29; C15 0.62 2.19 3.31; H16 1.17 3.04 3.74; H17 -0.42 2.09 3.63; Ni(s) -0.70 -0.47 -0.77; Si(s) 1.22 -1.33 0.25; Si(s) -0.55 1.69 0.17; Si(s) -2.65 -1.59 -0.04; Si(s) 2.99 1.72 0.14; H(l) 4.53 2.49 0.72; H(l) -0.77 -4.86 1.47; H(l) -4.55 1.77 1.50"}}, "run_times": ["a search for a fragment's layers with the learned potential PET-MAD (135 atoms): 2,853 s on 16 vCPUs (AMD EPYC).", "anneals by molecular dynamics, and relaxations with a learned potential, and not DFT (117 atoms): 87 s on one shared H100.", "relaxations with a learned potential, and not DFT (117 atoms): 1 s on one shared H100.", "rev-vdW-DF2 relaxation of a slab in our DFT code, 5 runs (117 atoms): 74 to 95 s each on 16 vCPUs (AMD EPYC, Intel Xeon).", "rev-vdW-DF2 single point on a slab in our DFT code, with a search for lower electronic states, 4 runs (117 to 134 atoms): 33 to 557 s each on 16 vCPUs (AMD EPYC, Intel Xeon).", "a search for a fragment's poses with the learned potential PET-MAD (125 atoms): 778 s on 16 vCPUs (AMD EPYC).", "a search for a step's saddles with the learned potential PET-MAD, 2 runs (125 to 134 atoms): 1,811 to 4,689 s each on 16 vCPUs (AMD EPYC, Intel Xeon).", "a search for a fragment's poses among spectators with the learned potential PET-MAD (134 atoms): 1,618 s on 16 vCPUs (Intel Xeon).", "rev-vdW-DF2 search for a saddle and its ends in our DFT code, with the learned potential PET-MAD choosing the steps (134 atoms): 1,335 s on 16 vCPUs (Intel Xeon).", "r²SCAN+rVV10 single point on a slab in our DFT code, with a search for lower electronic states, 2 runs (117 to 134 atoms): 357 to 698 s each on 16 vCPUs (Intel Xeon).", "optB88-vdW single point on a slab in our DFT code, with a search for lower electronic states, 2 runs (117 to 134 atoms): 64 to 199 s each on 16 vCPUs (AMD EPYC, Intel Xeon).", "RPBE single point on a slab in our DFT code, with a search for lower electronic states, 2 runs (117 to 134 atoms): 34 to 48 s each on 16 vCPUs (AMD EPYC).", "rev-vdW-DF2 force constants of an adsorbate by finite differences in our DFT code, 3 runs (134 atoms): 683 to 1,036 s each on 16 vCPUs (Intel Xeon)."]}